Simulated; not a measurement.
{"formula": "TlTaS3", "space_group": "Pnma", "property": "orbital make-up of the electronic states", "method": {"name": "r²SCAN, with Löwdin's projections of the states", "program": "our DFT code", "known_error": "In our tests on 61 crystals, our DFT code and VASP agreed within 0.05 eV on a centre and 1 point on a share nine times in ten, but another choice of orbitals often changes a share by 10 to 60% of itself, and typically moves a centre by 0.1 eV, or by 0.3 for an early metal's d and 0.7 for a metal's p."}, "notes": ["Our DFT code projects the states on free atoms' orbitals, made orthogonal by Löwdin's method, and our own script averages over energy, so counts and shares are approximate.", "A shell's centre is the mean energy of the middle 80% of its filled states, over all its element's atoms, and its marks are the means around their 10% and 90% points. Its count includes its share of the bonds, so a formally empty shell has one too.", "Energies are from the valence-band top, and states are counted down to −17 eV. A shell may have gaps between its marks, so its centre is a mean and needn't be a level. Weight in a distant band can pull a mark far out, and the centre too.", "The shares of the highest filled and the lowest empty state are means over any states that are degenerate with them. Those within 0.3 eV can differ, since a flatter band nearby can outweigh that state.", "The rest of the states lies in shells that aren't named, such as most elements' outer s, or in no orbital, as between the atoms. Most metals' empty p shells aren't projected on, so their neighbours' counts and shares take in part of that weight.", "These states are calculated without spin–orbit coupling, which would split Ta 5d and Tl 6p."], "caution": "The crystal's structure or ground state is in some doubt; see the notes after the results.", "structure": {"cell": {"a": 9.34, "b": 3.519, "c": 14.456}, "sites": [["Tl", "4c", 0.0253, 0.25, 0.1726], ["Ta", "4c", 0.3389, 0.25, 0.9305], ["S", "4c", 0.2461, 0.25, 0.7875], ["S", "4c", 0.3082, 0.25, 0.5], ["S", "4c", 0.479, 0.25, 0.0982]], "relaxed_in": "r²SCAN", "starting_structure": "a measured one from the Crystallography Open Database"}, "values": {"filled_shells": {"Tl 6s": {"electrons_per_atom": 1.8, "centre_eV": -4.17, "lower_mark_eV": -6.1, "upper_mark_eV": -1.2}, "Tl 6p": {"electrons_per_atom": 0.9, "centre_eV": null, "lower_mark_eV": null, "upper_mark_eV": -1.4}, "Ta 5d": {"electrons_per_atom": 3.5, "centre_eV": null, "lower_mark_eV": null, "upper_mark_eV": -1.4}, "S 3p": {"electrons_per_atom": 4.5, "centre_eV": -2.56, "lower_mark_eV": -4.7, "upper_mark_eV": -0.8}}, "shares_within_0.3_eV_of_the_valence_band_top_percent": {"S 3p": 79, "Tl 6s": 11, "Ta 5d": 7, "Tl 6p": 1, "the rest": 2}, "shares_within_0.3_eV_of_the_conduction_band_bottom_percent": {"Ta 5d": 66, "S 3p": 24, "Tl 6p": 2, "the rest": 8}, "shares_of_the_highest_filled_state_percent": {"S 3p": 71, "Tl 6s": 16, "Ta 5d": 8, "Tl 6p": 2, "the rest": 2}, "shares_of_the_lowest_empty_state_percent": {"Ta 5d": 69, "S 3p": 20, "Tl 6p": 3, "the rest": 8}}, "ground_state": {"method": "r²SCAN", "program": "our DFT code", "energy_above_hull_meV_per_atom": 0, "magnetic_order": "none"}, "notes_on_the_results": {"notes": ["Part of Tl 6p lies far down, among the s bands, which pull its lower mark down to −12.6 eV, and can pull its centre too, which comes out at −5.31 eV, so neither is given as a value.", "Part of Ta 5d lies far down, among the s bands, which pull its lower mark down to −10.2 eV, and can pull its centre too, which comes out at −3.69 eV, so neither is given as a value.", "The remaining notes are on the crystal's structure and ground state.", "Without spin–orbit coupling, a narrow gap in r²SCAN of a compound of Sb, Te, Hg or Tl can be too wide as well as too narrow."]}, "run_times": {"this_property": ["Our DFT code, r²SCAN single point with density of states (20 atoms, 72 k-points, 384-point k-mesh for the density of states): 39 s on 16 vCPUs (AMD EPYC)."]}}